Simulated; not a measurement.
{"film": "amorphous As₂Se₃", "guest": "Sr", "method": "Plane-wave PAW DFT in our DFT code, at Γ, in fixed periodic cells with one added atom of the guest. Many starts were proposed by a learned potential, and r²SCAN found every structure here, with a cutoff of 330 eV, coarse grids and a held total spin. Energies are single points at those structures, with a free spin and the program's search for lower electronic states, in r²SCAN, r²SCAN+rVV10 and PBEsol at 570 eV, and in HSE06 and DD-PBE0 at 510 eV. (The cutoffs are smooth, and the program's warnings quote their upper ends, 10% higher.) Another method may prefer another site, spin or path than r²SCAN's. DD-PBE0 is PBE0 with 1/ε∞ of exact exchange, here 0.13. A full shell with a wide gap was tested for a magnetic state only in r²SCAN. There is no spin–orbit coupling, and no thermal or zero-point term. A cell's highest filled and lowest empty Kohn–Sham levels are given where they lie at the guest, shifted for its images, which can put them outside the gap.", "cells": "The film is modelled by 6 periodic cells, with no surface, which were chosen from 10 for a low energy and a wide gap. First a learned NEP potential quenched them from the melt at a median rate of about 0.5 K/ps under 0.3 GPa, and the learned PET-MAD-S 1.6 annealed those. r²SCAN, in an earlier build of our DFT code, then aged each by keeping whichever of over 100 local disturbances lowered it, and r²SCAN+rVV10 relaxed it to zero stress. This record uses 2 of them.", "check_against_measurements": "We found no measured energy of solution or charge level to check these against. The charges missed their comparison: cells with Cu, Ag or Au are stablest at −1 at mid-gap, while tracers of all three drift as about +1 in the real glass. In HSE06, +1 lies under 0.1 eV higher (4% of the gap or less). The guest's Bader charge is nearly the same at both, so the glass holds the two further electrons. Ten ions' bonds in silica, two silicate glasses and As₂Se₃ were a mean of 3.7% from those in X-ray absorption, and mostly too long, which missed our mark of 3%. The measured ions have compensating charges nearby, which these lack, and six are in a glass of another composition.", "known_errors": "Cells scatter by a median 0.14 eV, and in 10 trials another seed's first search moved the stablest energy by a mean of 0.15 eV (each about 6% of a typical one), and at worst by 0.65 eV. In cells four times as large, 9 energies at charge +1 moved by a mean of 0.02 eV (about 1%), 16 at +2 by 0.10 eV (2%), and 10 at higher charges by 0.25 eV (5%), and at worst by 0.53 eV. About a tenth of charged sites have a potential that is centred away from the guest, and can be further off. VASP's r²SCAN, at the same structures, differed from 21 energies of solution by a mean of 0.04 eV (1.5%). A search twice as hard found a site over 0.1 eV lower for 16 of 81 charges, and ended that much higher for 3. Real films have rarer and deeper sites, and other defects, than a few small cells do, and their density may differ.", "film_alone": {"atoms_in_a_cell": {"As": 42, "Se": 63}, "density_g_per_cm3": 4.47, "r²SCAN_permittivity_at_Γ_as_a_median_of_three_cells": {"static": 10.57, "optical": 7.47}, "gap_at_Γ_eV": {"r²SCAN": 1.52, "r²SCAN+rVV10": 1.5, "PBEsol": 1.23, "HSE06": 2.0, "DD-PBE0": 2.0}, "flaws_summed_over_these_cells": {"As with 4 bonds": 1, "Se with 3 bonds": 2, "Se with 1 bonds": 1}}, "definitions": "An energy of solution is that of moving one atom from its own crystal (fcc Sr, relaxed in each semilocal method on a dense mesh), or from the vacuum, to the lowest site found in a cell. Any electrons go to or from the middle of that method's gap. A real contact sets another Fermi level, and each eV higher adds the charge × 1 eV, so a negative energy needn't mean that the metal dissolves. A charge is the whole cell's, and needn't be the guest's oxidation state. Its images are corrected by Kumagai and Oba's scheme. Charges from 0 to +2 were tried. A learned potential relaxed over 100 starts in a cell, in its voids and its bonds, and at each charge r²SCAN relaxed the lowest few and some others. The guest replaces no atom, so a slow reaction with the film could end lower. A charge has values only if r²SCAN leaves no loose electron, hole or spin in the film in at least half of the cells, though the film's own bonds may take up or give a pair of electrons. A level under 0 or over the gap lies in a band. Two of the film's atoms count as bonded up to 0.33 Å over their covalent radii's sum, unless both are Si, Ge, B or P and they share two or more N, O or C neighbours. A bond is listed as broken or made only if their distance also changes by over 0.5 Å, and a metal's contacts with metals, Si or Ge aren't listed.", "stablest_charge_at_mid-gap": {"r²SCAN": "0", "r²SCAN+rVV10": "0", "PBEsol": "0", "HSE06": "0", "DD-PBE0": "0"}, "its_mean_energy_of_solution_eV": {"from_its_crystal": {"r²SCAN": -4.03, "r²SCAN+rVV10": -4.25, "PBEsol": -3.9}, "from_the_free_atom": {"r²SCAN": -5.86, "r²SCAN+rVV10": -6.23, "PBEsol": -5.71, "HSE06": -5.34, "DD-PBE0": -5.24}}, "mean_charge_levels_over_the_valence_edge_eV": {"r²SCAN": {"+2/0": 0.4}, "r²SCAN+rVV10": {"+2/0": 0.39}, "PBEsol": {"+2/0": 0.31}, "HSE06": {"+2/0": 0.7}, "DD-PBE0": {"+2/0": 0.68}}, "methods_agree_on": {"the_stablest_charge": true, "the_sign_from_its_crystal": true, "the_sign_from_the_free_atom": true}, "by_charge": {"0": {"mean_from_its_crystal_eV": {"r²SCAN": -4.03, "r²SCAN+rVV10": -4.25, "PBEsol": -3.9}, "mean_from_the_free_atom_eV": {"r²SCAN": -5.86, "r²SCAN+rVV10": -6.23, "PBEsol": -5.71, "HSE06": -5.34, "DD-PBE0": -5.24}, "r²SCAN_lowest_sites": {"cell 1": {"from_its_crystal_eV": -3.98, "film's_bonds_changed": {"broken": {"As–Se": 4, "Se–Se": 1}, "made": {"As–Se": 4}}, "neighbours_Å": "Se 3.08, Se 3.13, Se 3.17, Se 3.25, Se 3.31, Se 3.32, Se 3.38, Se 3.42", "guest's_Bader_charge_e": 1.53, "cell's_moment_μB": 0, "atoms_within_3.6_Å_of_the_guest_xyz": "Se 0.36 3.05 -0.28; Se 2.57 0.98 1.50; Se -0.05 -2.03 -2.44; Se -2.36 1.63 1.52; Se -2.20 1.02 -2.26; Se -2.94 -1.48 -0.37; Se 0.35 -1.28 3.11; Se 2.19 -2.58 0.48"}, "cell 2": {"from_its_crystal_eV": -4.08, "film's_bonds_changed": {"broken": {"As–Se": 3}, "made": {"As–As": 1, "As–Se": 1}}, "neighbours_Å": "Se 3.07, Se 3.11, Se 3.12, Se 3.20, Se 3.27, Se 3.31, Se 3.32", "guest's_Bader_charge_e": 1.54, "cell's_moment_μB": 0, "atoms_within_3.6_Å_of_the_guest_xyz": "Se 0.08 3.06 0.16; Se -2.39 0.11 1.98; Se -2.22 0.63 -2.10; Se 2.33 -0.83 -2.03; Se 0.98 1.43 2.78; Se -1.74 -2.76 -0.56; Se 1.18 -2.52 1.80"}}}, "+1": {"mean_from_its_crystal_eV": {"r²SCAN": -3.4, "r²SCAN+rVV10": -3.62, "PBEsol": -3.28}, "mean_from_the_free_atom_eV": {"r²SCAN": -5.23, "r²SCAN+rVV10": -5.6, "PBEsol": -5.09, "HSE06": -4.63, "DD-PBE0": -4.57}, "r²SCAN_lowest_sites": {"cell 1": {"from_its_crystal_eV": -3.3, "charge_correction_in_that_eV": 0.17, "film's_bonds_changed": {"broken": {"As–Se": 4, "Se–Se": 1}, "made": {"As–Se": 4}}, "neighbours_Å": "Se 3.11, Se 3.13, Se 3.17, Se 3.27, Se 3.32, Se 3.33, Se 3.38, Se 3.42", "guest's_Bader_charge_e": 1.54, "cell's_moment_μB": 1.0, "guest's_Hirshfeld_moment_μB": 0.01, "atoms_within_3.6_Å_of_the_guest_xyz": "Se 0.35 3.08 -0.29; Se 2.57 0.96 1.51; Se -0.08 -2.00 -2.46; Se -2.39 1.64 1.51; Se -2.96 -1.46 -0.37; Se -2.21 1.05 -2.26; Se 0.33 -1.31 3.10; Se 2.17 -2.60 0.48"}, "cell 2": {"from_its_crystal_eV": -3.49, "charge_correction_in_that_eV": 0.17, "film's_bonds_changed": {"broken": {"Se–Se": 1}}, "neighbours_Å": "Se 3.11, Se 3.15, Se 3.18, Se 3.18, Se 3.19, Se 3.26, Se 3.46, Se 3.49", "guest's_Bader_charge_e": 1.53, "cell's_moment_μB": 1.0, "guest's_Hirshfeld_moment_μB": 0.01, "highest_filled_level": {"over_the_film's_valence_edge_eV": 0.19, "share_on_the_guest": 0.0}, "lowest_empty_level": {"over_the_film's_valence_edge_eV": 0.83, "share_on_the_guest": 0.01}, "atoms_within_3.6_Å_of_the_guest_xyz": "Se -1.06 2.47 -1.57; Se 1.02 2.56 1.53; Se -1.83 -2.33 1.13; Se 3.11 0.07 -0.66; Se -1.54 1.47 2.38; Se -0.30 -0.93 -3.11; Se 1.92 -0.68 2.79; Se 1.75 -3.02 -0.02"}}}, "+2": {"mean_from_its_crystal_eV": {"r²SCAN": -3.32, "r²SCAN+rVV10": -3.53, "PBEsol": -3.28}, "mean_from_the_free_atom_eV": {"r²SCAN": -5.15, "r²SCAN+rVV10": -5.51, "PBEsol": -5.09, "HSE06": -4.74, "DD-PBE0": -4.61}, "r²SCAN_lowest_sites": {"cell 1": {"from_its_crystal_eV": -3.15, "charge_correction_in_that_eV": 0.57, "film's_bonds_changed": "none", "neighbours_Å": "Se 3.11, Se 3.11, Se 3.13, Se 3.20, Se 3.21, Se 3.23, Se 3.35", "guest's_Bader_charge_e": 1.54, "cell's_moment_μB": 0, "atoms_within_3.6_Å_of_the_guest_xyz": "Se 2.60 -0.19 -1.69; Se -1.64 0.69 -2.55; Se -2.70 -0.77 1.38; Se 0.65 -2.46 1.93; Se 0.82 2.89 -1.13; Se -1.38 -2.62 -1.28; Se 1.59 1.14 2.73"}, "cell 2": {"from_its_crystal_eV": -3.49, "charge_correction_in_that_eV": 0.56, "film's_bonds_changed": "none", "neighbours_Å": "Se 3.15, Se 3.18, Se 3.19, Se 3.19, Se 3.21, Se 3.27, Se 3.42, Se 3.50", "guest's_Bader_charge_e": 1.54, "cell's_moment_μB": 0, "atoms_within_3.6_Å_of_the_guest_xyz": "Se -1.87 -2.24 1.18; Se -1.30 2.52 -1.43; Se 3.13 0.05 -0.57; Se 0.69 2.59 1.73; Se -0.41 -0.85 -3.06; Se -1.39 1.64 2.47; Se 1.66 -2.99 0.02; Se 1.98 -0.65 2.81"}}}}, "doubts": ["Some of these results are doubtful; see the notes after them."], "notes_on_the_results": {"doubts": ["No lower charge than the stablest was tried.", "At charge 0 in cell 1, the guest binds to or undoes a flaw of the cell's own (As with 4 bonds, Se with 3 bonds), which may hold some of the charge, and may be rarer in a real film.", "At charge 0 in cell 2, the guest binds to or undoes a flaw of the cell's own (Se with 1 bonds), which may hold some of the charge, and may be rarer in a real film.", "At charge +1 in cell 1, in r²SCAN, r²SCAN+rVV10, PBEsol, HSE06 and DD-PBE0, a hole lies in the film, or in a new bond between its anions.", "At charge +1 in cell 1, the program questions the state or energy in HSE06 and DD-PBE0 (gap_may_close).", "At charge +1 in cell 1, the guest binds to or undoes a flaw of the cell's own (As with 4 bonds, Se with 3 bonds), which may hold some of the charge, and may be rarer in a real film.", "At charge +2 in cell 1, the guest binds to or undoes a flaw of the cell's own (As with 4 bonds, Se with 3 bonds), which may hold some of the charge, and may be rarer in a real film."]}, "run_times": ["the guest's starting places, by geometry alone, 2 runs: 10 to 12 s each on 4 vCPUs (AMD EPYC 9755).", "relaxations with a learned potential, and not DFT, 12 runs (106 atoms): 5 to 26 s each on one shared H100.", "relaxations at each charge, in r²SCAN at the searches' cutoff, in our DFT code, 2 runs (106 atoms): 60 to 69 s each on one H100.", "single points in r²SCAN, then r²SCAN+rVV10, then PBEsol, with the search for lower states, in our DFT code, 8 runs (105 to 106 atoms): 141 to 1,085 s each on 8 vCPUs (AMD EPYC, AMD EPYC 9755).", "single points in HSE06, then DD-PBE0, with the search for lower states, in our DFT code, 2 runs (105 atoms): 23 to 62 s each on one H200.", "single points in HSE06, then DD-PBE0, with the search for lower states, in our DFT code, 6 runs (106 atoms): 46 to 58 s each on one H100.", "relaxations of the film with the guest taken out, in r²SCAN at the searches' cutoff, in our DFT code, 2 runs (105 atoms): 397 to 862 s each on 4 vCPUs (AMD EPYC 9755).", "single points in r²SCAN, with the search for lower states, in our DFT code, 2 runs (105 atoms): 272 to 323 s each on 8 vCPUs (AMD EPYC 9755).", "the free atom in r²SCAN, in our DFT code (1 atoms): 42 s on 8 vCPUs (AMD EPYC).", "the free atom in r²SCAN+rVV10, in our DFT code (1 atoms): 44 s on 8 vCPUs (AMD EPYC).", "the free atom in PBEsol, in our DFT code (1 atoms): 8 s on 8 vCPUs (AMD EPYC).", "the free atom in HSE06, in our DFT code (1 atoms): 36 s on 8 vCPUs (AMD EPYC).", "the free atom in DD-PBE0, in our DFT code (1 atoms): 52 s on 8 vCPUs (AMD EPYC 9755).", "the guest's own crystal, relaxed in r²SCAN, in our DFT code (1 atoms): 41 s on 8 vCPUs (AMD EPYC).", "the guest's own crystal, relaxed in r²SCAN+rVV10, in our DFT code (1 atoms): 44 s on 8 vCPUs (AMD EPYC).", "the guest's own crystal, relaxed in PBEsol, in our DFT code (1 atoms): 12 s on 8 vCPUs (AMD EPYC)."]}